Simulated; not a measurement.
{"series": "infrared bands: faces that are ended with Cl", "what_changes": "the surface", "about": "These values are gathered from the members' own records, and the series may have further members that aren't given here. A pair of members is compared in the methods that have both. The methods disagree on it if two put it in opposite orders, each by more than any stated margin, and it's otherwise too close to tell if one is within that margin. Signs are counted likewise. A percentage is null where the mean size is within the margin. Agreement between methods doesn't show that they're right.", "quantities": [{"quantity": "the harmonic wavenumber of the highest heavy-atom stretch of Hal on A, in cm⁻¹", "methods_and_checks": ["Plane-wave PAW DFT on slabs in VASP 6.6.1, with each method's force constants at its own minimum, for the atoms around the named group alone. In the quantity's name, M stands for an added group's central atom, A for one of the face's own atoms other than C, N, O or a chalcogen, and Hal for a halogen. A mean is over r²SCAN+rVV10's modes of that motion, by our code's assignment, whatever their phase or intensity, so neither it nor a highest mode need be where a member's band peaks. The other methods' modes are matched to those. Anharmonicity, which these values lack, lowers a stretch of H by about 4%, or more if it's hydrogen-bonded. Against 31 measured bands of groups on semiconductors, r²SCAN+rVV10's wavenumbers (with anharmonicity for stretches of H, and otherwise harmonic) are a median 0.6% off, or 12 cm⁻¹, with 12 too high. 30 are within 6%, and the worst is 7% off. Of 23 differences of 20 cm⁻¹ or more between like bands, 23 have the right sign, and their median error is 30%. That passed our marks, which were a median of 2.5%, nine in ten within 6%, four signs in five, and differences to 50%."], "members": [{"member": "GaN(0001), with three Cl for every four top Ga atoms", "note": "Here it's the highest heavy-atom stretch of Cl on Ga.", "r²SCAN+rVV10": 412.0, "rev-vdW-DF2": 395.0, "PBEsol": 401.0}, {"member": "Ge(100)-(2×1), with one Cl on each dimer atom", "note": "Here it's the highest heavy-atom stretch of Cl on Ge.", "r²SCAN+rVV10": 437.0, "rev-vdW-DF2": 415.0, "PBEsol": 427.0}, {"member": "Ge(111), with one Cl on each top Ge atom", "note": "Here it's the highest heavy-atom stretch of Cl on Ge.", "r²SCAN+rVV10": 435.0, "rev-vdW-DF2": 414.0, "PBEsol": 425.0}, {"member": "Si(100)-(2×1), with one Cl on each dimer atom", "note": "Here it's the highest heavy-atom stretch of Cl on Si.", "r²SCAN+rVV10": 589.0, "rev-vdW-DF2": 567.0, "PBEsol": 578.0}, {"member": "Si(111), with one Cl on each top Si atom", "note": "Here it's the highest heavy-atom stretch of Cl on Si.", "r²SCAN+rVV10": 582.0, "rev-vdW-DF2": 561.0, "PBEsol": 572.0}, {"member": "Si₀.₅Ge₀.₅(100)-(2×1), with one Cl on each dimer atom", "note": "Here it's the highest heavy-atom stretch of Cl on Si.", "r²SCAN+rVV10": 575.0, "rev-vdW-DF2": 552.0, "PBEsol": 565.0}], "agreement": {"margin": 10.0, "all methods": {"on_each_member's_sign": {"agree": 6, "disagree": 0}, "on_each_pair's_order": {"agree": 12, "disagree": 0, "too_close_to_tell": 3}}, "rev-vdW-DF2 against r²SCAN+rVV10": {"on_each_member's_sign": {"agree": 6, "disagree": 0}, "on_each_pair's_order": {"agree": 12, "disagree": 0, "too_close_to_tell": 3}, "mean_difference": -21.0, "mean_absolute_difference_as_percent_of_the_mean_size": 4.2, "mean_absolute_difference_in_changes_between_members_as_percent_of_their_mean_size": 2.3}, "PBEsol against r²SCAN+rVV10": {"on_each_member's_sign": {"agree": 6, "disagree": 0}, "on_each_pair's_order": {"agree": 12, "disagree": 0, "too_close_to_tell": 3}, "mean_difference": -10.3, "mean_absolute_difference_as_percent_of_the_mean_size": 2.0, "mean_absolute_difference_in_changes_between_members_as_percent_of_their_mean_size": 0.5}}}]}